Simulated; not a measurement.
{"material": "amorphous SiO₂/largely crystalline HfO₂ with an oxide layer of 50% Ge and 50% Ti", "family": "dipole layers between amorphous silica and largely crystalline hafnia", "design": {"dopant": "Ge", "codopant": "Ti", "share": 50}, "added_cations_1e14_per_cm2": {"Ge": 3.63, "Ti": 3.63}, "method": "Learned potentials made this structure. NEP89 quenched the two films, and PET-MAD relaxed them, and then, with every mass set to 25 u, melted the middle of the stack at 5000 K, held it at 3200 K for 4.5 ps, cooled it to 1400 K in 9 ps and then to 100 K, and relaxed it. r²SCAN at 500 eV (PAW, Γ point, dipole correction) then relaxed it for up to 12 steps, towards 0.12 eV/Å. Atoms tagged 0 stayed where the potentials put them, and those tagged 2 moved as one body. The undoped stacks' and crystalline oxides' values were calculated beforehand in the DFT code, with the same PAW files. A threshold shift is the vacuum step of a blank, which is the same stack with a layer of HfO₂, less this stack's.", "check_against_measurements": "This method missed its check: for six elements, differences between mean shifts were 0.32 V off, where 0.25 was allowed and predicting no change gives 0.44. That supports a large change's direction, and not its size. The other quantities are unchecked. No measured shift was compared for Ge. Measured with Ti alone, in other stacks: about +0.25 V for 1 nm of its oxide (Maeng et al., Applied Physics Letters 96, 082905, 2010).", "limits": "There is no silicon channel, gate metal or fixed charge, and the layer was put at the interface by hand. The potentials have no explicit long-range electrostatics. PET-MAD's energies favour large dipoles more than r²SCAN's do, so it probably exaggerates differences between layers. The slab's free faces can set its gap. The melt's height is fixed by an assumed volume for each oxide, which the added thickness mostly repeats.", "note": "This is one small glass. Its step scatters from glass to glass by 0.6 to 1.2 V, depending on the layer, so only the mean of many is a prediction. A state's shares are as the DFT code divides it among the atoms, and another division would give other shares.", "zero_of_the_shifts": "The blank only adds HfO₂ to HfO₂, which should shift nothing, yet its vacuum step lies 0.26 ± 0.05 V from that of the stack with no layer, for an unknown cause. So the zero of these shifts is unsure by about that much, and those from the blank were mostly more negative than the measured ones. This layer's mean shift is negative from the blank and positive from the stack with no layer, so the calculation doesn't show which way it moves a threshold.", "threshold_shift_of_all_cells_V": {"mean": -0.12, "standard_error": 0.07, "cells": 124, "mean_from_the_stack_with_no_layer": 0.134}, "r2SCAN": {"vacuum_step_hafnia_less_silica_eV": -0.566, "slab_gap_eV": 2.868, "highest_filled_state_shares": {"Si": 0.0, "O": 0.94, "Hf": 0.05, "Ge": 0.01, "Ti": 0.0}, "lowest_empty_state_shares": {"Si": 0.02, "O": 0.21, "Hf": 0.0, "Ge": 0.0, "Ti": 0.77}, "threshold_shift_V": -0.838, "largest_force_left_eV_per_angstrom": 0.071, "dopants": {"Ge": {"effective_coordination_number": 3.96, "oxygen_bond_angstrom": 1.761, "share_of_its_oxygens_on_Si": 0.19, "share_of_its_oxygens_on_Hf": 0.44}, "Ti": {"effective_coordination_number": 3.9, "oxygen_bond_angstrom": 1.827, "share_of_its_oxygens_on_Si": 0.27, "share_of_its_oxygens_on_Hf": 0.27}}, "Si_O_Si_bridges": 44, "oxygens_on_one_Si": 8, "O_O_bonds": 0}, "structure_from_the_learned_potentials": {"cell_angstrom": [10.5, 10.5, 29.0], "elements": "Si O Si O O Si Si O Si O O O O Si O Si O O O O Si O Si O O Si Si Si O O O O Si O O Si O O O Si O O O Si O Si O O O O O O O Si Si O O O O O O O Si Si Si O Si O O Si O O O Hf O O O Hf Hf O Hf O O O O O O O O O O Hf O O O Hf O O O Hf O O O O O Hf O O O Hf O Hf O Hf Hf O Hf O O O O O Hf Hf O Hf Hf O O O Hf O Hf Hf O O Hf O O O Hf O Hf Hf O O Ge O O O Ge O Ti O Ti Ti Ge O O O O O O O O O Ti Ge", "tags": "000011000110111111111010000111101010110101001101010011001110000000001100122111212212122122211111112122112221221221221211122211112212211221222111111111111111111111111111", "positions_angstrom": [[4.75, 7.036, 8.647], [2.42, 5.132, 5.901], [0.911, 1.338, 6.166], [9.968, 1.146, 5.397], [8.227, 0.793, 12.314], [7.669, 6.031, 9.173], [4.015, 5.354, 6.279], [6.361, 6.863, 8.857], [9.177, 10.267, 5.83], [8.802, 7.174, 9.136], [3.672, 2.218, 11.528], [8.077, 5.046, 8.0], [1.632, 4.008, 12.444], [3.385, 0.96, 10.508], [7.667, 5.482, 10.704], [9.044, 8.131, 10.39], [2.992, 4.492, 10.355], [0.036, 8.559, 9.987], [4.34, 1.048, 9.205], [2.301, 8.633, 9.242], [1.668, 4.68, 9.412], [4.184, 5.686, 7.888], [3.131, 8.482, 10.625], [8.884, 2.545, 8.112], [4.571, 6.675, 5.491], [6.017, 2.934, 6.254], [1.333, 4.062, 6.495], [7.206, 0.052, 11.282], [5.962, 10.094, 12.213], [7.355, 5.99, 13.281], [3.616, 9.954, 11.087], [9.097, 10.41, 7.47], [0.198, 3.713, 11.755], [2.568, 8.235, 5.51], [1.775, 1.07, 10.287], [8.727, 3.839, 7.139], [7.92, 9.204, 10.681], [6.822, 0.953, 9.951], [7.56, 3.459, 6.049], [8.443, 5.789, 12.107], [10.188, 4.301, 6.501], [7.632, 4.64, 15.653], [1.618, 2.688, 5.66], [0.97, 7.788, 8.863], [1.242, 6.225, 9.122], [0.365, 0.864, 11.062], [4.386, 8.223, 7.587], [10.471, 2.146, 11.949], [6.209, 0.022, 7.506], [9.74, 0.744, 9.895], [0.701, 8.116, 7.328], [10.209, 9.089, 5.31], [0.369, 4.061, 10.176], [3.156, 3.755, 11.829], [6.171, 10.5, 5.876], [0.667, 1.459, 7.766], [9.327, 7.245, 11.807], [5.565, 9.048, 15.096], [4.271, 7.413, 10.154], [5.818, 1.536, 5.415], [7.659, 10.104, 5.3], [1.819, 3.884, 8.016], [4.148, 8.184, 5.964], [5.887, 1.155, 8.616], [1.2, 8.951, 6.024], [4.926, 4.071, 5.861], [9.696, 1.158, 8.356], [5.078, 9.391, 5.375], [9.494, 4.591, 12.351], [7.871, 6.008, 14.861], [1.77, 10.483, 6.036], [5.759, 2.565, 7.825], [3.976, 5.777, 18.819], [4.366, 2.519, 23.276], [0.365, 9.523, 21.687], [6.423, 4.229, 20.104], [1.501, 2.528, 17.862], [5.65, 9.336, 19.509], [7.031, 7.769, 22.173], [9.311, 1.989, 14.776], [4.368, 6.018, 23.275], [3.222, 0.77, 23.697], [9.564, 0.75, 19.77], [5.664, 7.768, 23.645], [1.511, 6.089, 18.004], [0.367, 6.021, 21.687], [5.616, 9.522, 21.689], [9.677, 9.897, 17.587], [0.412, 4.269, 23.642], [8.141, 2.519, 21.884], [8.144, 6.02, 21.882], [2.738, 4.389, 18.143], [6.882, 9.727, 17.642], [1.922, 9.598, 18.417], [3.952, 2.891, 18.787], [5.862, 6.124, 19.449], [8.775, 9.806, 14.855], [1.545, 0.997, 20.069], [8.472, 4.27, 23.695], [0.15, 6.137, 19.583], [5.613, 2.52, 21.689], [3.224, 7.77, 23.696], [9.476, 2.237, 17.655], [1.555, 7.689, 20.041], [0.362, 2.518, 21.684], [9.617, 2.518, 23.272], [3.221, 4.27, 23.7], [4.088, 8.242, 19.822], [5.663, 4.268, 23.645], [9.62, 9.518, 23.275], [6.943, 0.684, 19.97], [9.616, 6.018, 23.272], [0.415, 0.77, 23.644], [8.228, 4.123, 17.497], [1.78, 4.27, 22.171], [2.894, 9.52, 21.885], [2.889, 0.989, 18.515], [5.616, 6.019, 21.688], [6.831, 7.793, 20.095], [9.612, 7.782, 19.444], [1.53, 4.207, 19.986], [8.474, 0.771, 23.7], [4.368, 9.52, 23.274], [7.03, 0.77, 22.174], [0.701, 8.529, 14.249], [0.219, 9.439, 19.524], [0.328, 2.312, 16.005], [9.45, 6.222, 14.505], [2.891, 2.52, 21.886], [2.894, 6.018, 21.885], [5.696, 2.398, 19.582], [5.664, 0.771, 23.646], [1.78, 0.769, 22.17], [2.92, 7.718, 18.291], [7.219, 5.655, 18.128], [8.142, 9.52, 21.891], [1.782, 7.769, 22.171], [4.515, 0.568, 19.538], [8.473, 7.767, 23.699], [0.414, 7.771, 23.643], [7.03, 4.269, 22.171], [9.535, 4.376, 19.21], [8.218, 0.715, 18.29], [0.165, 2.589, 19.528], [7.396, 7.283, 15.753], [1.651, 5.827, 14.784], [0.206, 6.011, 15.721], [2.228, 7.87, 11.841], [3.45, 10.4, 14.102], [10.374, 7.531, 16.558], [8.234, 0.829, 14.09], [6.532, 1.068, 14.493], [10.191, 9.244, 15.885], [3.956, 4.325, 13.104], [2.776, 4.4, 14.627], [5.281, 10.348, 13.918], [6.329, 8.412, 16.525], [10.256, 4.438, 16.475], [1.027, 0.198, 15.786], [0.361, 10.102, 12.072], [3.454, 4.45, 16.278], [7.014, 2.477, 18.013], [1.769, 2.929, 14.88], [3.61, 0.592, 16.728], [2.85, 8.394, 16.323], [5.26, 7.82, 17.779], [0.624, 8.382, 12.562], [2.743, 10.008, 15.68]]}, "structure_after_r2SCAN": {"cell_angstrom": [10.5, 10.5, 29.0], "elements": "Si O Si O O Si Si O Si O O O O Si O Si O O O O Si O Si O O Si Si Si O O O O Si O O Si O O O Si O O O Si O Si O O O O O O O Si Si O O O O O O O Si Si Si O Si O O Si O O O Hf O O O Hf Hf O Hf O O O O O O O O O O Hf O O O Hf O O O Hf O O O O O Hf O O O Hf O Hf O Hf Hf O Hf O O O O O Hf Hf O Hf Hf O O O Hf O Hf Hf O O Hf O O O Hf O Hf Hf O O Ge O O O Ge O Ti O Ti Ti Ge O O O O O O O O O Ti Ge", "tags": "000011000110111111111010000111101010110101001101010011001110000000001100122111212212122122211111112122112221221221221211122211112212211221222111111111111111111111111111", "positions_angstrom": [[4.75, 7.036, 8.647], [2.42, 5.132, 5.901], [0.911, 1.338, 6.166], [9.968, 1.146, 5.397], [8.344, 0.85, 12.26], [7.679, 6.046, 9.157], [4.015, 5.354, 6.279], [6.361, 6.863, 8.857], [9.177, 10.267, 5.83], [8.784, 7.21, 9.104], [3.68, 2.201, 11.49], [8.077, 5.046, 8.0], [1.706, 4.038, 12.378], [3.401, 0.91, 10.516], [7.717, 5.466, 10.672], [9.056, 8.168, 10.352], [3.028, 4.49, 10.28], [0.031, 8.605, 9.92], [4.368, 0.992, 9.222], [2.318, 8.612, 9.225], [1.672, 4.682, 9.399], [4.184, 5.686, 7.888], [3.125, 8.45, 10.618], [8.884, 2.545, 8.112], [4.571, 6.675, 5.491], [6.017, 2.934, 6.254], [1.333, 4.062, 6.495], [7.293, 0.142, 11.241], [6.008, 10.271, 12.14], [7.477, 6.041, 13.246], [3.624, 9.904, 11.103], [9.097, 10.41, 7.47], [0.264, 3.698, 11.737], [2.568, 8.235, 5.51], [1.798, 0.993, 10.267], [8.727, 3.839, 7.139], [7.95, 9.244, 10.686], [6.894, 1.013, 9.899], [7.56, 3.459, 6.049], [8.519, 5.787, 12.051], [10.188, 4.301, 6.501], [7.903, 4.758, 15.57], [1.618, 2.688, 5.66], [0.97, 7.788, 8.863], [1.219, 6.222, 9.126], [0.394, 0.83, 11.057], [4.386, 8.223, 7.587], [10.585, 2.128, 11.957], [6.209, 0.022, 7.506], [9.753, 0.766, 9.898], [0.701, 8.116, 7.328], [10.209, 9.089, 5.31], [0.39, 4.032, 10.154], [3.213, 3.758, 11.745], [6.171, 10.5, 5.876], [0.667, 1.459, 7.766], [9.372, 7.244, 11.729], [5.814, 9.153, 14.927], [4.27, 7.385, 10.156], [5.818, 1.536, 5.415], [7.659, 10.104, 5.3], [1.819, 3.884, 8.016], [4.148, 8.184, 5.964], [5.887, 1.155, 8.616], [1.2, 8.951, 6.024], [4.926, 4.071, 5.861], [9.696, 1.158, 8.356], [5.078, 9.391, 5.375], [9.553, 4.577, 12.323], [8.098, 6.126, 14.776], [1.77, 10.483, 6.036], [5.759, 2.565, 7.825], [4.366, 5.884, 18.605], [4.767, 2.654, 23.102], [0.767, 9.658, 21.514], [6.798, 4.36, 19.915], [1.85, 2.653, 17.683], [5.994, 9.451, 19.358], [7.433, 7.904, 22.0], [9.538, 2.078, 14.695], [4.77, 6.153, 23.101], [3.624, 0.905, 23.524], [9.937, 0.882, 19.636], [6.066, 7.902, 23.472], [1.873, 6.208, 17.835], [0.769, 6.156, 21.514], [6.018, 9.656, 21.516], [10.002, 9.996, 17.494], [0.814, 4.404, 23.469], [8.543, 2.654, 21.711], [8.546, 6.154, 21.709], [3.099, 4.514, 17.979], [7.212, 9.894, 17.463], [2.306, 9.727, 18.273], [4.319, 3.009, 18.595], [6.225, 6.271, 19.308], [8.982, 9.92, 14.794], [1.931, 1.134, 19.892], [8.874, 4.404, 23.522], [0.526, 6.27, 19.426], [6.015, 2.655, 21.515], [3.626, 7.905, 23.523], [9.826, 2.365, 17.549], [1.948, 7.812, 19.865], [0.764, 2.653, 21.511], [10.019, 2.653, 23.099], [3.623, 4.405, 23.527], [4.491, 8.285, 19.712], [6.065, 4.403, 23.472], [10.022, 9.653, 23.102], [7.309, 0.826, 19.816], [10.018, 6.153, 23.099], [0.817, 0.905, 23.471], [8.557, 4.26, 17.4], [2.182, 4.404, 21.998], [3.296, 9.655, 21.712], [3.26, 1.129, 18.336], [6.018, 6.154, 21.514], [7.222, 7.939, 19.915], [10.001, 7.918, 19.335], [1.924, 4.334, 19.814], [8.876, 0.906, 23.526], [4.769, 9.654, 23.101], [7.432, 0.904, 22.001], [0.95, 8.633, 14.229], [0.604, 9.576, 19.381], [0.614, 2.4, 15.878], [9.67, 6.371, 14.354], [3.293, 2.655, 21.713], [3.296, 6.153, 21.712], [6.048, 2.529, 19.423], [6.066, 0.906, 23.473], [2.182, 0.904, 21.997], [3.292, 7.816, 18.151], [7.609, 5.842, 18.0], [8.544, 9.655, 21.718], [2.184, 7.904, 21.998], [4.881, 0.69, 19.353], [8.875, 7.901, 23.526], [0.816, 7.906, 23.47], [7.432, 4.404, 21.998], [9.913, 4.508, 19.079], [8.561, 0.854, 18.172], [0.538, 2.717, 19.38], [7.666, 7.424, 15.635], [1.867, 5.932, 14.618], [0.441, 6.125, 15.577], [2.183, 7.807, 11.782], [3.608, 10.495, 13.978], [10.602, 7.607, 16.468], [8.414, 0.942, 14.039], [6.728, 1.213, 14.459], [10.413, 9.333, 15.81], [4.099, 4.384, 12.924], [3.034, 4.526, 14.508], [5.437, 10.526, 13.869], [6.623, 8.596, 16.361], [10.515, 4.553, 16.323], [1.268, 0.306, 15.695], [0.344, 10.04, 12.033], [3.797, 4.608, 16.101], [7.358, 2.596, 17.862], [2.065, 3.037, 14.784], [3.934, 0.664, 16.541], [3.11, 8.468, 16.181], [5.557, 8.011, 17.614], [0.642, 8.342, 12.59], [2.964, 10.083, 15.569]]}, "run_times": ["melt and quench of 2 cells with the learned potential PET-MAD, 64 runs (168 atoms): 2,103 to 5,665 s each on 4 vCPUs (AMD EPYC, Intel Xeon).", "r²SCAN relaxation, 126 runs (168 atoms): 106 to 608 s each on 16 vCPUs (AMD EPYC, Intel Xeon).", "HSE06 single point, 4 runs (168 atoms): 455 to 755 s each on 16 vCPUs (AMD EPYC)."]}